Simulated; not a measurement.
{"film": "amorphous InGaZnO₄", "defect": "one H in an oxygen vacancy", "method": "Plane-wave PAW DFT in VASP 6.6.1, with the potentials In_d, Ga_d_GW, Zn, O and H, at 450 eV, in a periodic amorphous cell of about 72 metal atoms, made self-consistent at the one k-point (¼, ¼, ¼). Each run begins with a rough one in PBEsol, which in a charged cell gives a BRMIX warning, as it starts from neutral atoms. Every run is a single point at a structure that r²SCAN relaxed in our DFT code, in a cell that a learned potential had quenched. A defect's structure is a minimum from a search about one site. It needn't be the lowest there, nor its charge the stable one. The cell has one defect for about 100 O, and a uniform background cancels any charge. Its O are matched to the perfect film's by the least movement, which also names any vacant site, and a distance from the defect is from the nearest of that site and its H. r²SCAN and LAK are meta-GGAs, and HSE06 is a screened hybrid. A shift is a core electron's binding energy, as XPS sees it, less its element's mean in the perfect cell. An initial-state shift has no hole, and is that of the depth of r²SCAN's 1s level, for the metals too. A shift with the hole comes from the cost in total energy of taking an electron from one atom's O 1s, In 3d, Ga 2p or Zn 2p shell and out of the cell, while the valence electrons relax, without spin, and the atoms and the other core electrons are held. That cost less the 1s level's depth is set against its mean over eight O, or two atoms of that metal, drawn at random from the perfect cell, and the difference is added to the initial-state shift. A defect's cell is aligned with the perfect one on the levels of the half of the atoms that lie furthest from the defect. The atoms described are any hydroxyl's O, the nearest metal to any H on metal and, where electrons are trapped, the nearby metal or pair of metals whose spheres gain most s electrons in r²SCAN. Beside an H, those must also match the metals that hold the electrons in our DFT code. If that leaves no O or no metal, the most changed one is added, which is that within 4 Å whose 1s level the defect moves most, up or down. In, Ga and Zn count as bonded to O within 2.65, 2.35 and 2.5 Å, and to H within 2.45, 2.2 and 2.25, and H to O within 1.3.", "film's_making": "The film is modelled by 8 cubic, periodic and stoichiometric cells of 168 atoms, with no surface and no hydrogen of their own. A learned potential cooled each from a melt, at 10 K/ps from 1,900 to 700 K, at no pressure. r²SCAN relaxed the cells to zero pressure, though a cube keeps a shear stress of about 1 GPa, and aged them: it put a vacancy (neutral, and +2) or a proton at each O, or a hydride beside each metal atom, relaxed, undid that and relaxed again, and kept any form that was over 0.04 eV lower with no O–O or metal–metal bond. A wider search can still find lower ones. A sputtered or ALD film isn't made so, and its structure may differ.", "known_errors": "An initial-state shift can have the wrong sign beside a defect: in our first 450 or so defects, r²SCAN's hole added 0.4 to 1.0 eV at a hydroxyl, and took 0.3 to 1.0 eV from a metal with trapped electrons, 0.2 ± 0.1 from a hydride's metal and 0.1 ± 0.2 from an O beside a vacancy. Beside a charged defect that was alone, with no free carriers, the shifts would be roughly 0.2 eV higher for each positive charge and lower for each negative one, which can be 100% of them, and that isn't added. The few drawn atoms leave the zero of the shifts with a hole unsure by about 0.04 eV, or 8% of a shift of 0.5 eV. In five defects' cells, a cutoff of 600 eV or four k-points moved r²SCAN's shifts by at most 0.01 eV, or 2% of their mean size. Between gases, such shifts were within about 5% of those of PySCF with all electrons, though each metal had only two or three gases. No larger cell was tried, and no second code has repeated a film.", "lab_check": "Against hydroxyls' measured O 1s shifts in eight crystalline hydroxides and oxyhydroxides, r²SCAN's were 14% (0.16 eV) off on average, mostly too small, which passes our bar of 25%. LAK's and HSE06's were 12% off. In amorphous InGaZnO₄, ZnGa₂O₄ and ZnAl₂O₄, seven separations of O 1s from a metal's line, less the same in that metal's own oxide, were 92% (0.23 eV) off in r²SCAN, which misses that bar, though the sources themselves scatter by 0.1 to 0.3 eV. The shifts of metal–metal bonds in GaSe and InSe had the right sign and were 33% too small, but are too few for a test. No shift at a vacancy or a hydride was checked.", "series": "XPS shifts: single H atoms in oxygen vacancies in amorphous InGaZnO₄", "cell": {"name": "cell 5, site 152", "atoms_with_no_defect": "In24 Ga24 Zn24 O96", "side_Å": 12.84, "film's_density_g/cm³": 5.84}, "charge": "−1", "hydrogen_is": "H on metal", "metals_about_the_vacant_site_in_the_perfect_film": "InGaZn", "atoms_within_4_Å_of_the_defect_or_described_below,_by_their_numbers_in_this_cell,_xyz_in_Å": "the vacant site: 0.37 0.74 -0.12; H 167: 0.00 0.00 0.00; Ga 24: -1.48 -0.19 0.33; In 6: 1.80 0.52 -1.30; Zn 63: 1.72 1.39 1.42; O 150: 0.10 1.05 -2.54; O 146: 0.08 -2.13 1.34; O 124: -2.32 0.70 -1.11; Ga 39: 0.59 -2.58 -0.41; O 86: 2.05 -1.60 -0.87; O 110: -1.84 0.94 1.83; Ga 41: -1.13 2.24 -1.87; O 154: -1.04 -2.36 -1.36; O 166: 0.32 3.02 1.89; O 139: 0.83 0.35 3.04; Ga 33: -1.47 2.76 1.58; O 135: -2.73 -1.46 0.93; O 155: -1.83 3.11 -0.26; O 149: 3.09 -0.25 1.62; In 11: 1.72 -1.61 2.48; O 122: 2.55 2.49 -2.15; O 125: -0.18 3.84 -2.15; Ga 36: -0.97 0.38 3.66; O 115: 3.13 2.96 1.46; In 1: -1.60 -2.66 2.48", "about_this_form": ["In r²SCAN this form's highest filled level lies over the conduction edge or within 0.3 eV of it, so in a larger cell the band may take its electrons.", "Its H is bonded as at charge +1, and metals nearby trap the two further electrons. Except in Ga-rich films with no In, such forms nearly always lie over their site's form at +1 in HSE06, even with the Fermi level at the conduction edge."], "atoms": [{"line": "O 1s of atom 146", "is": "the most changed O within 4 Å", "neighbours_(and_how_many_O_each_metal_has)": "Ga at 1.88 Å (4 O), In at 2.06 Å (5 O), In at 2.10 Å (5 O)", "from_the_defect_Å": 2.52, "in_the_perfect_film": "Ga at 1.92 Å (4 O), In at 2.12 Å (5 O), Ga at 2.13 Å (5 O), In at 2.16 Å (5 O)", "moved_from_there_Å": 0.39, "initial-state_shift_in_r²SCAN_eV": 0.03, "of_which_the_change_from_the_perfect_film_eV": -0.59, "shift_with_the_hole_eV": {"r²SCAN": 0.01, "LAK": 0.01, "HSE06": 0.02}}, {"line": "Ga 2p of atom 24", "is": "the nearest metal to an H on metal", "neighbours": "O at 1.88, 1.90 and 1.90 Å; H at 1.53 Å; nearest metal Ga at 3.20 Å", "from_the_defect_Å": 1.53, "in_the_perfect_film": "O at 1.89, 1.91, 1.96, 1.98 and 2.13 Å; nearest metal Ga at 3.14 Å", "moved_from_there_Å": 0.3, "initial-state_shift_in_r²SCAN_eV": 0.36, "of_which_the_change_from_the_perfect_film_eV": -0.07, "shift_with_the_hole_eV": {"r²SCAN": 0.01, "LAK": -0.01, "HSE06": -0.06}}, {"line": "In 3d of atom 6", "is": "a metal with a share of the trapped electrons", "neighbours": "O at 2.18, 2.18, 2.27 and 2.27 Å; H at 2.28 Å; nearest metal Zn at 2.86 Å", "from_the_defect_Å": 1.87, "in_the_perfect_film": "O at 2.09, 2.10, 2.17, 2.18, 2.32 and 2.38 Å; nearest metal Ga at 3.22 Å", "moved_from_there_Å": 0.82, "s_electrons_gained_in_r²SCAN": 0.17, "initial-state_shift_in_r²SCAN_eV": -0.14, "of_which_the_change_from_the_perfect_film_eV": 0.07, "shift_with_the_hole_eV": {"r²SCAN": -1.0, "LAK": -1.03, "HSE06": -1.14}}, {"line": "Zn 2p of atom 63", "is": "a metal with a share of the trapped electrons", "neighbours": "O at 2.10, 2.12, 2.15 and 2.20 Å; nearest metal In at 2.86 Å", "from_the_defect_Å": 2.15, "in_the_perfect_film": "O at 2.02, 2.06, 2.13, 2.14 and 2.15 Å; nearest metal In at 3.10 Å", "moved_from_there_Å": 0.27, "s_electrons_gained_in_r²SCAN": 0.06, "initial-state_shift_in_r²SCAN_eV": 0.53, "of_which_the_change_from_the_perfect_film_eV": 0.5, "shift_with_the_hole_eV": {"r²SCAN": -0.27, "LAK": -0.33, "HSE06": -0.35}}], "other_atoms_within_4_Å": {"columns": "the atom (and its neighbours), its distance from the defect in Å, its initial-state shift in r²SCAN, and the change in that from the perfect film, in eV", "rows": ["O 150 (InGa2) 2.46 -0.18 -0.04", "O 124 (In2Ga2) 2.67 0.60 0.10", "Ga 39 (4 O) 2.67 -0.22 -0.27", "O 86 (InGaZn) 2.74 -0.41 -0.05", "O 110 (InGa3) 2.75 0.28 0.08", "Ga 41 (5 O) 2.75 0.12 0.01", "O 154 (InGa2) 2.92 0.27 0.02", "O 166 (InGaZn2) 3.04 0.15 0.03", "O 139 (In2GaZn) 3.17 -0.13 -0.03", "Ga 33 (4 O) 3.22 -0.01 0.05", "O 135 (In3Ga) 3.23 0.58 0.33", "O 155 (InGa2Zn) 3.24 0.48 0.01", "O 149 (InGaZn2) 3.38 -0.05 0.00", "In 11 (5 O) 3.42 -0.09 -0.20", "O 122 (In3Ga) 3.45 -0.17 -0.16", "O 125 (Ga2Zn2) 3.75 -0.30 -0.15", "Ga 36 (5 O) 3.80 -0.19 0.03", "O 115 (In2Zn2) 3.87 0.01 -0.14", "In 1 (5 O) 3.97 0.19 -0.08"]}, "initial-state_shifts_in_r²SCAN_of_the_cell's_95_O": {"mean_change_from_the_perfect_film_of_the_14_within_4_Å_eV": -0.04, "greatest_eV": {"here": 0.88, "at_the_same_sites_in_the_perfect_film": 0.68}, "number_over_+0.8_eV": {"here": 1, "at_the_same_sites_in_the_perfect_film": 0}}, "rough_addition_to_the_shifts_beside_the_defect_if_it_were_alone,_with_no_background_or_free_carriers,_as_a_point_charge_in_the_film's_calculated_static_permittivity_eV": -0.2, "mean_seconds_for_one_hole_on_16_vCPUs,_with_the_last_two_starting_from_r²SCAN's_orbitals": {"the start in PBEsol": 262, "r²SCAN": 445, "LAK": 548, "HSE06": 3153}, "run_times": ["r²SCAN ground state, with core levels and field gradients, in VASP, 2 runs (168 atoms): 502 to 617 s each on 16 vCPUs (AMD EPYC).", "single points with a core hole in r²SCAN, then LAK, then HSE06, in VASP, 4 runs (168 atoms): 2,888 to 5,508 s each on 16 vCPUs (AMD EPYC, Intel Xeon).", "LAK ground state, with core levels and field gradients, in VASP (168 atoms): 503 s on 16 vCPUs (Intel Xeon).", "HSE06 ground state, with core levels and field gradients, in VASP (168 atoms): 2,752 s on 16 vCPUs (AMD EPYC)."]}